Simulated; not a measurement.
{"formula": "La5BiTe4", "space_group": "I4/mmm", "property": "relaxed structure and formation energy", "method": {"name": "r²SCAN+rVV10", "program": "dft", "known_error": "On compounds with a large volume per atom in our tests, it missed measured formation enthalpies by 0.06 eV per atom and volumes by 1.7% on average. Its competing phases and elements may have used one too. Put on one zero, their energies agreed within 0.13 meV per atom in nine of ten, but about one magnetic run in fifty ended in another state."}, "notes": ["A learned potential took the relaxation's first steps, and DFT finished it. No distortion of lower symmetry was looked for, except any that an order of spins or orbitals brings, so the crystal may be unstable against one.", "The values with spin–orbit coupling rest on a further run, with no atom moved. All the others leave it out.", "The hull is built from a list of measured and predicted phases of these elements, in the same method. Most of those were relaxed by a learned potential and then loosely by DFT, which in a few left the potential's cell as it was.", "Without spin–orbit coupling, which lowers free atoms of Tl, Pb, Bi and Po, the cohesive energy is too high.", "The states at the Fermi level are averaged over about 0.1 eV.", "A label such as La1 counts that element's sites, in the structure's order.", "The formation energy is relative to double hcp La, rhombohedral Bi and trigonal Te.", "Our list of phases has no other structure of this formula, so none was compared."], "structure": {"cell": {"a": 4.59, "c": 32.511}, "sites": [["La", "2a", 0, 0, 0], ["La", "4e", 0, 0, 0.2006], ["La", "4e", 0, 0, 0.3998], ["Bi", "2b", 0, 0, 0.5], ["Te", "4e", 0, 0, 0.1005], ["Te", "4e", 0, 0, 0.3]], "relaxed_in": "r²SCAN+rVV10", "before_relaxation": {"source": "a calculated one from the Alexandria database", "space_group": "I4/mmm", "cell": {"a": 4.608, "c": 32.569}, "sites": [["La", "2a", 0, 0, 0], ["La", "4e", 0, 0, 0.2007], ["La", "4e", 0, 0, 0.3994], ["Bi", "2b", 0, 0, 0.5], ["Te", "4e", 0, 0, 0.1004], ["Te", "4e", 0, 0, 0.2999]]}}, "values": {"formation_energy_eV_per_atom": -1.741, "energy_above_hull_meV_per_atom": 3, "cohesive_energy_eV_per_atom": 5.11, "band_gap_eV": 0.0, "states_at_fermi_level_per_eV_per_atom": 0.61, "unenhanced_sommerfeld_coefficient_mJ_per_K2_per_mol_of_atoms": 1.45, "density_g_per_cm3": 6.86, "volume_Å3_per_atom": 34.25, "magnetic_order": "none", "formation_energy_with_spin_orbit_eV_per_atom": -1.733, "band_gap_with_spin_orbit_eV": 0.0, "states_at_fermi_level_with_spin_orbit_per_eV_per_atom": 0.62, "dimensions_of_bonding": 3, "is_polar": false, "nearest_neighbours_Å": {"La–Te": 3.23, "La–Bi": 3.25}, "neighbours": {"La1": "4 Bi at 3.25 Å and 2 Te at 3.27 Å", "La2": "6 Te (1 at 3.23 and 5 at 3.25 Å) [LaTe₆ octahedron]", "La3": "5 Te (1 at 3.24 and 4 at 3.25 Å) and 1 Bi at 3.26 Å", "Bi": "6 La (4 at 3.25 and 2 at 3.26 Å) [octahedron]", "Te1": "6 La (5 at 3.25 and 1 at 3.27 Å)", "Te2": "6 La (1 at 3.23, 1 at 3.24 and 4 at 3.25 Å)"}, "lowest_mixture_of_other_formulas": [{"formula": "LaTe", "space_group": "Fm-3m", "share_of_atoms": 0.6, "formation_energy_eV_per_atom": -1.842, "structure_is_from": "the Materials Project"}, {"formula": "La2BiTe", "space_group": "I4_1/amd", "share_of_atoms": 0.4, "formation_energy_eV_per_atom": -1.598, "structure_is_from": "Alexandria"}], "energy_above_that_mixture_meV_per_atom": 3}, "notes_on_the_results": {"notes": ["Through its 2 Te, La1 shares corners with 10 La (La–Te–La 90 to 180°). Through its 6 Te, La2 shares edges with 12 La, and corners with 6 La (La–Te–La 179 to 180°). Through its 5 Te, La3 shares edges with 8 La, and corners with 9 La (La–Te–La 90 to 180°). That count leaves out Bi.", "The relaxed crystal is itself among the listed phases, one from Alexandria.", "No lower state came from starting with parallel or opposed spins."]}, "run_times": {"relaxation_and_ground_state": ["The learned potential PET-MAD, first guess at the structure, which DFT may not use (10 atoms): 17 s on 4 vCPUs (AMD EPYC).", "r²SCAN+rVV10 single point, 9 runs (10 atoms): from 16 s (25 k-points, spin-polarised) to 53 s (128 k-points, spin-polarised, light settings) on 4 vCPUs (AMD EPYC), summing to 4.5 min.", "r²SCAN+rVV10 single point, 2 runs (20 atoms, 64 k-points, spin-polarised, light settings): 16 to 17 s each on 16 vCPUs (AMD EPYC).", "r²SCAN+rVV10 relaxation (10 atoms, 128 k-points, 5 steps): 15 s on 16 vCPUs (AMD EPYC).", "r²SCAN+rVV10 single point with band energies (10 atoms, 144 k-points, bands at 91 k-points): 13 s on 16 vCPUs (AMD EPYC).", "r²SCAN+rVV10 single point with density of states (10 atoms, 81 k-points, 648-point k-mesh for the density of states): 13 s on 16 vCPUs (AMD EPYC).", "r²SCAN+rVV10+SOC single point with density of states (10 atoms, 81 k-points, 648-point k-mesh for the density of states): 47 s on 16 vCPUs (AMD EPYC).", "Together these used 51 vCPU-minutes."]}}